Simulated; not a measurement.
{"formula": "K5IrO6", "space_group": "C2/m", "property": "effective masses", "method": {"name": "r²SCAN without spin–orbit coupling or phonons, as the bare bands' conductivity masses, averaged over each edge's carriers at 300 K", "program": "The DFT code and BoltzTraP2 26.3.1"}, "notes": ["A carrier's mass is the harmonic mean over directions.", "The distance to the next band is the least at one k-point, among the states within 0.1 eV of the edge.", "The masses are averaged over magnetic domains.", "Spin–orbit coupling on its heavy atoms can change the masses markedly.", "The moments are held in their order, which a real crystal may have lost at 300 K. Another order, even of nearly the same energy, can halve or double a heavy mass.", "Values are capped at 50 mₑ. A heavier mass is only rough, and the interpolation's noise can make it far too light.", "The remaining notes are on the crystal's structure and ground state.", "The magnetic orders were compared without spin–orbit coupling, which is strong on Ir, and can change which is lowest.", "r²SCAN can choose the wrong magnetic order, or give one to a crystal that really has none."], "caution": "Some of these results are doubtful; see the notes after them.", "values": {"electron_mass_mₑ": 27, "electron_masses_by_direction_mₑ": {"at 4° from c": 16, "along b": 32, "at 4° from the normal to the bc plane": "over 50"}, "electron_density_of_states_mass_mₑ": 16, "effective_density_of_conduction_states_at_300_K_per_cm3": 1.5e+21, "distance_to_the_next_conduction_band_of_its_spin_eV": 0.35, "hole_mass_mₑ": 22, "hole_masses_by_direction_mₑ": {"at 18° from the normal to the ab plane": 14, "along b": 30, "at 18° from a": 32}, "hole_density_of_states_mass_mₑ": 23, "effective_density_of_valence_states_at_300_K_per_cm3": 2.7e+21, "distance_to_the_next_valence_band_of_its_spin_eV": 0.0}, "structure": {"cell": {"a": 6.342, "b": 10.876, "c": 6.154, "beta": 110.34}, "sites": [["K", "2a", 0, 0, 0], ["K", "4g", 0, 0.3312, 0], ["K", "4h", 0, 0.166, 0.5], ["Ir", "2d", 0, 0.5, 0.5], ["O", "4i", 0.3185, 0, 0.6897], ["O", "8j", 0.1892, 0.3743, 0.695]], "relaxed_in": "r²SCAN", "starting_structure": "a calculated one from the Alexandria database"}, "ground_state": {"method": "r²SCAN", "program": "dft", "energy_above_hull_meV_per_atom": 0, "magnetic_order": "antiferromagnetic"}, "notes_on_the_results": {"notes": ["Electrons: 16.1 mₑ at 4° from c, 31.5 along b and 65 at 4° from the normal to the bc plane, with a harmonic mean of 27.4. Their density-of-states mass, with all bands and valleys, is 15.5 mₑ. At the edge's own wavevector, the next band of its spin lies 0.45 eV higher. Among the states within 0.1 eV of the edge, that vertical distance falls to about 0.35 eV.", "HSE06 puts a band edge in another valley, so the masses may differ from these.", "The gap of these bands, 0.20 eV, is well under HSE06's, 1.36, but HSE06 can overstate the gaps of such compounds, so either may be the nearer.", "The real crystal may be a metal, without these band edges.", "The magnetic cell is twice as large as the crystal's primitive cell. That folds the bands, so the next band can be the same one, brought from another wavevector.", "The remaining notes are on the crystal's structure and ground state.", "In its magnetic order, a distortion strains the crystal by up to 0.4% and shifts atoms by up to 0.05 Å, which is averaged out in the structure that is given.", "Without a U, the gap in r²SCAN of a compound with moments on an open d shell can be several times too narrow."], "on_the_method": {"known_error": "We have no test on magnets or on bands as narrow as its electrons' and holes', whose masses depend strongly on the functional, and whose real carriers often hop as small polarons."}}, "run_times": {"this_property": ["r²SCAN single point with band energies, 6 runs (24 atoms, 108 k-points, spin-polarised): from 20 s (bands at 2 k-points) to 1.9 min (bands at 74 k-points) on 16 vCPUs, summing to 6.2 min.", "BoltzTraP2, band interpolation and Boltzmann transport (24 atoms, 8 bands, 406 irreducible k-points): 6 s on 4 vCPUs (AMD EPYC).", "Together these used 99 vCPU-minutes."]}}